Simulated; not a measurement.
{"property": "adsorption energy", "adsorbate": "Hf(OMe)4", "adsorbate_name": "tetramethoxohafnium", "adsorbate_formula": "C4H12HfO4", "surface": "Ru(0001), with a full layer of H in fcc hollows", "series": ["Adsorption of compounds of Hf on Ru(0001), with a full layer of H in fcc hollows, changing the ligands", "Adsorption of Hf(OMe)4 on Ru(0001), changing how the surface is ended"], "definition": "The energy of the slab with one adsorbate, less those of the relaxed clean slab and the free adsorbate, so that a negative one means binding. It has no zero-point, thermal or spin–orbit term.", "method": "Plane-wave PAW DFT, with a dipole correction and Gaussian smearing of 0.2 eV, extrapolated to none. r²SCAN+rVV10 relaxed the slabs at a cutoff of 570 eV with a shifted 2×2 mesh, and their energies are single points with a shifted 3×3 mesh. rev-vdW-DF2 and vdW-DF2 each relaxed the lowest structure and its references again, with no search of its own (so a looser form may be lower in it) and with the slab scaled to its own lattice, at 510 eV (570 for vdW-DF2). The free adsorbate is in a box, at Γ with 0.01 eV of smearing, relaxed from a conformer that the learned potential OrbMol chose. The DFT code's cutoffs are the middle of a smooth edge, and its single points have its search for lower electronic states. The slab's runs have no spin.", "slab": "The slab was cut from the bulk crystal, with 4 atomic layers. The lowest 2 are held at the bulk's places. Its cell has 64 Ru and 16 H, and one adsorbate on one side, which is 0.99 per nm².", "search": "The learned potential PET-MAD with D3 and another learned potential proposed poses from 240 starts and 48 further moves. DFT took a few steps in 10 trials, and went on to relax 4. The search was for the whole molecule, and didn't look for its reactions, whose products may lie much lower. Starts were put in contact, so a barrier may lie between the gas and a structure here.", "known_errors": "This sort of face wasn't checked against measurements. On others r²SCAN+rVV10 mostly bound small adsorbates too strongly, with mean errors of 23% for atoms, radicals and CO on bare metals, 31% for other molecules there and 41% on bare conducting compounds. Against the RPA on its own structures, on Cu, Ru, Mo and TiN, r²SCAN+rVV10 bound molecules more strongly by 0.42 eV on average (44%, in 38 cases), and atoms and radicals by 0.45 eV (12%, in 17). rev-vdW-DF2 did so by 21% and 13%. In 70 random cases, two searches that were at least as thorough as this one differed by over 0.05 eV in five (by up to 1.2 eV, or about 50%), and in a sixth only one of them found a minimum with the molecule whole. So a lower structure is missed in a few per cent or more. In 25 cases, 1.3 to 2 times the area moved the energy by 0.02 eV on average (1%), and 0.19 at most. On ten metallic faces two more held layers moved CO's and O's energies by 0.06 eV on average (2%), and by 0.13 at most.", "notes": ["The energies count from a single molecule, but its vapour can be largely dimers or larger clusters, from which it would bind less strongly."], "adsorption_energy_eV": {"r²SCAN+rVV10": -0.81, "rev-vdW-DF2": -0.63, "vdW-DF2": -0.62}, "agreement": "The 3 functionals agree on the sign. They span 0.19 eV, or 23% of r²SCAN+rVV10's value.", "log10_of_the_desorption_rate_per_s": {"about": "Only an estimate, which takes the binding energy for the barrier. Its prefactor of 1e16 per second is assumed, and could be off by two or three powers of ten. Each 0.1 eV of error in the energy is about another, and r²SCAN+rVV10 mostly binds too strongly, so the true rate is probably higher, and may lie outside the range. A reaction may come first.", "150 °C": {"r²SCAN+rVV10": 6, "range_over_the_functionals": [6, 9]}, "300 °C": {"r²SCAN+rVV10": 9, "range_over_the_functionals": [9, 11]}}, "in_r²SCAN+rVV10": {"geometry": {"about": "A bond here is a distance within 0.4 Å of the sum of two covalent radii, or 0.3 Å with H.", "binding": "No atom of it is within bonding distance of the surface, and it has no ordinary hydrogen bond.", "pair_that_comes_nearest_to_a_bond_ang": {"adsorbate Hf to surface H": 2.95}, "height_of_its_lowest_O_over_the_outermost_Ru_ang": 3.45, "its_most_changed_bonds_free_and_adsorbed_ang": {"Hf–O": [[1.916, 1.933], [1.916, 1.932], [1.916, 1.931], [1.916, 1.901]]}, "largest_move_in_the_slab_but_for_H_ang": {"Ru": 0.01}, "shortest_distance_to_its_periodic_images_ang": 3.5}, "parts_of_the_energy_eV": {"straining_the_slab": 0.01, "straining_the_adsorbate": 0.1, "between_its_periodic_images_without_the_slab": -0.01, "joining_the_two_in_those_shapes": -0.91}, "rVV10's_term_within_the_whole_eV": -0.66, "bader_charges_e": {"net_on_the_adsorbate's_atoms": -0.01}, "dipole_of_the_free_adsorbate_debye": 0.01, "work_function_clean_and_covered_eV": [5.08, 4.18], "other_relaxed_structures": [{"binding": "No atom of it is within bonding distance of the surface, and it has no ordinary hydrogen bond.", "energy_from_the_same_zero_eV": -0.78}, {"binding": "Its Hf is bonded to 2 H and 1 Ru of the surface; 1 of its O is bonded to 1 Ru of the surface. Within the slab 1 Ru–H bond opened.", "closest_bonds": ["adsorbate Hf (which had bonds to 4 O) to surface Ru (which had 3 H among its neighbours), 3.05 Å", "adsorbate O (which had bonds to 1 C and 1 Hf) to surface Ru (which had 3 H among its neighbours), 2.20 Å"], "energy_from_the_same_zero_eV": -0.56}], "structure": {"about": "In Å, from the slab's nearest atom, with z along the outward normal.", "cell_ang": [[10.788, 0.0, 0.0], [-5.394, 9.343, 0.0], [0.0, 0.0, 31.0]], "adsorbate": ["Hf 0.00 4.68 2.96", "C -0.01 4.68 6.26", "O 0.00 4.69 4.86", "H 0.89 5.17 6.65", "H -0.88 5.21 6.64", "H -0.03 3.65 6.63", "C 2.80 6.30 2.64", "O 1.61 5.60 2.43", "H 3.64 5.76 2.19", "H 2.75 7.29 2.17", "H 2.99 6.42 3.71", "C -2.81 6.29 2.64", "O -1.61 5.60 2.43", "H -3.65 5.75 2.18", "H -2.76 7.29 2.19", "H -3.01 6.40 3.71", "C -0.01 1.43 2.64", "O 0.00 2.81 2.45", "H -0.90 0.98 2.18", "H 0.88 0.98 2.19", "H -0.02 1.19 3.71"], "nearest_atoms_of_the_slab": ["H 0.00 0.00 0.00", "H 4.05 7.02 0.00", "H -4.05 7.02 0.00", "H 1.35 7.04 0.01", "H -1.37 2.34 0.01", "H -2.71 4.67 0.01", "H -1.35 7.04 0.01", "H 2.71 4.67 0.01", "H 1.37 2.34 0.01", "H 0.00 4.68 0.01", "H -2.70 0.01 0.02", "H -5.39 4.68 0.02", "H 2.70 0.01 0.02", "Ru -1.35 0.79 -1.02", "Ru 2.69 7.80 -1.02", "Ru -4.05 5.46 -1.02", "Ru 1.35 0.79 -1.02", "Ru -2.70 7.80 -1.02", "Ru 4.04 5.46 -1.02", "Ru -1.35 5.46 -1.01", "Ru 1.35 5.46 -1.01", "Ru 0.00 3.12 -1.01"]}}, "as_the_other_functionals_relaxed_it": {"rev-vdW-DF2": {"lattice_longer_by_percent": 0.5, "distance_from_its_Hf_to_H_ang": 3.18}, "vdW-DF2": {"lattice_longer_by_percent": 3.6, "distance_from_its_Hf_to_H_ang": 3.41}}, "orbital_levels_from_the_vacuum_eV": {"about": "An empty level within 1.2 eV of the vacuum is left out.", "r²SCAN+rVV10": {"free_adsorbate": {"highest_filled": -6.27}}}, "runs_below": "They are those on the slab with its adsorbate, and any that ran out of memory. The references' had like inputs, and are left out with their warnings. The first steps were stopped after six on purpose, which the DFT code can call a failure.", "run_times": ["run in the DFT code that needed more memory, 2 runs: 59 to 761 s each on 8 vCPUs (AMD EPYC).", "relaxations with a learned potential, and not DFT (101 atoms): 37 s on one shared H100.", "search for poses with the learned potential PET-MAD-S 1.6.0 and D3 (101 atoms): 1,380 s on 16 vCPUs (AMD EPYC).", "r²SCAN+rVV10 first steps from several poses in the DFT code, 3 runs (101 atoms): 984 to 1,790 s each on 8 vCPUs (AMD EPYC, Intel Xeon).", "r²SCAN+rVV10 relaxation, 3 runs (101 atoms): 105 to 652 s each on 8 vCPUs (AMD EPYC).", "r²SCAN+rVV10 single point (101 atoms): 705 s on 16 vCPUs (Intel Xeon).", "r²SCAN+rVV10 single point, 2 runs (101 atoms): 436 to 712 s each on 8 vCPUs (AMD EPYC, Intel Xeon).", "rev-vdW-DF2 relaxation (101 atoms): 524 s on 8 vCPUs (AMD EPYC).", "rev-vdW-DF2 single point (101 atoms): 298 s on 8 vCPUs (Intel Xeon).", "vdW-DF2 relaxation (101 atoms): 912 s on 8 vCPUs (Intel Xeon).", "vdW-DF2 single point (101 atoms): 88 s on 16 vCPUs (AMD EPYC)."]}